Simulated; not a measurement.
{"material": "amorphous SiO₂/largely crystalline HfO₂ with an oxide layer of 50% Ge and 50% La", "family": "dipole layers between amorphous silica and largely crystalline hafnia", "design": {"dopant": "Ge", "codopant": "La", "share": 50}, "added_cations_1e14_per_cm2": {"Ge": 3.63, "La": 3.63}, "method": "Learned potentials made this structure. NEP89 quenched the two films, and PET-MAD relaxed them, and then, with every mass set to 25 u, melted the middle of the stack at 5000 K, held it at 3200 K for 4.5 ps, cooled it to 1400 K in 9 ps and then to 100 K, and relaxed it. r²SCAN at 500 eV (PAW, Γ point, dipole correction) then relaxed it for up to 12 steps, towards 0.12 eV/Å. Atoms tagged 0 stayed where the potentials put them, and those tagged 2 moved as one body. The undoped stacks' and crystalline oxides' values were calculated beforehand in the DFT code, with the same PAW files. A threshold shift is the vacuum step of a blank, which is the same stack with a layer of HfO₂, less this stack's.", "check_against_measurements": "This method missed its check: for six elements, differences between mean shifts were 0.32 V off, where 0.25 was allowed and predicting no change gives 0.44. That supports a large change's direction, and not its size. The other quantities are unchecked. No measured shift was compared for Ge.", "limits": "There is no silicon channel, gate metal or fixed charge, and the layer was put at the interface by hand. The potentials have no explicit long-range electrostatics. PET-MAD's energies favour large dipoles more than r²SCAN's do, so it probably exaggerates differences between layers. The slab's free faces can set its gap. The melt's height is fixed by an assumed volume for each oxide, which the added thickness mostly repeats.", "note": "This is one small glass. Its step scatters from glass to glass by 0.6 to 1.2 V, depending on the layer, so only the mean of many is a prediction. A state's shares are as the DFT code divides it among the atoms, and another division would give other shares.", "zero_of_the_shifts": "The blank only adds HfO₂ to HfO₂, which should shift nothing, yet its vacuum step lies 0.26 ± 0.05 V from that of the stack with no layer, for an unknown cause. So the zero of these shifts is unsure by about that much, and those from the blank were mostly more negative than the measured ones.", "threshold_shift_of_all_cells_V": {"mean": -0.325, "standard_error": 0.071, "cells": 128, "mean_from_the_stack_with_no_layer": -0.06}, "r2SCAN": {"vacuum_step_hafnia_less_silica_eV": -0.593, "slab_gap_eV": 3.64, "highest_filled_state_shares": {"Si": 0.0, "O": 0.93, "Hf": 0.04, "Ge": 0.0, "La": 0.02}, "lowest_empty_state_shares": {"Si": 0.02, "O": 0.51, "Hf": 0.22, "Ge": 0.11, "La": 0.13}, "threshold_shift_V": -0.258, "largest_force_left_eV_per_angstrom": 0.616, "dopants": {"Ge": {"effective_coordination_number": 4.2, "oxygen_bond_angstrom": 1.774, "share_of_its_oxygens_on_Si": 0.31, "share_of_its_oxygens_on_Hf": 0.56}, "La": {"effective_coordination_number": 5.21, "oxygen_bond_angstrom": 2.409, "share_of_its_oxygens_on_Si": 0.12, "share_of_its_oxygens_on_Hf": 0.88}}, "Si_O_Si_bridges": 43, "oxygens_on_one_Si": 10, "O_O_bonds": 0}, "structure_from_the_learned_potentials": {"cell_angstrom": [10.5, 10.5, 29.0], "elements": "Si O Si O O O O O O Si O O O O Si Si O Si O Si O O O O Si O Si Si O O Si O O Si Si Si O O O Si O Si O O O Si Si Si Si O O O O O O O O O O O Si Si O O Si O O Si O O O O O O O Hf Hf O O Hf O O O Hf O O Hf O Hf O O Hf O Hf O O Hf Hf O O Hf O O Hf O O O O Hf Hf Hf O O O O O Hf O Hf O O O O O O O O Hf Hf O O O Hf Hf Hf O O O O O O Hf Hf O O O O Ge La O O O O Ge La O Ge La O O La O O O O Ge", "tags": "0001010000110101000111100111100111110110010100100001100100011101111000111121211111212121212121111122121121212222111221222221121112212212122212221111111111111111111111", "positions_angstrom": [[9.522, 5.212, 6.262], [1.116, 10.161, 7.472], [8.882, 2.516, 6.255], [2.111, 9.824, 11.625], [2.77, 6.05, 5.43], [8.36, 2.936, 12.211], [8.828, 3.955, 5.478], [6.67, 3.954, 8.828], [2.35, 8.626, 5.547], [1.227, 9.735, 5.883], [4.982, 6.907, 14.292], [8.403, 7.477, 13.012], [7.623, 1.512, 5.988], [4.7, 8.24, 9.976], [9.323, 7.994, 6.202], [3.368, 4.434, 8.996], [2.025, 3.406, 5.167], [4.542, 7.228, 8.713], [2.175, 1.933, 7.218], [3.041, 0.437, 10.897], [8.398, 1.007, 10.416], [0.782, 1.812, 9.405], [2.522, 1.904, 11.371], [5.944, 7.46, 7.894], [6.15, 8.318, 6.514], [4.583, 0.316, 11.33], [9.518, 6.933, 11.991], [10.219, 7.981, 9.293], [2.882, 0.321, 9.285], [8.635, 5.38, 7.63], [1.447, 2.0, 5.76], [7.181, 9.127, 10.166], [6.21, 2.362, 10.744], [5.524, 10.472, 12.601], [9.418, 3.949, 11.531], [1.441, 2.791, 10.55], [1.71, 0.561, 5.04], [4.238, 3.105, 9.262], [5.802, 8.873, 12.406], [3.375, 7.465, 5.998], [9.518, 6.581, 5.419], [7.492, 1.776, 11.508], [7.717, 8.217, 6.094], [4.216, 5.765, 9.349], [3.365, 7.484, 7.623], [2.111, 4.739, 6.143], [2.129, 8.667, 16.218], [8.258, 4.146, 8.605], [6.875, 0.624, 7.154], [3.033, 4.495, 7.439], [9.944, 7.774, 7.708], [6.954, 0.723, 12.585], [0.349, 3.206, 11.661], [5.924, 9.937, 6.606], [8.842, 2.826, 7.853], [9.784, 9.49, 9.692], [4.935, 7.755, 5.543], [0.576, 4.932, 6.642], [10.242, 9.147, 5.513], [1.29, 7.8, 9.727], [8.316, 10.136, 9.577], [5.773, 2.692, 9.234], [5.98, 1.523, 8.146], [9.37, 7.056, 10.359], [6.05, 8.209, 10.907], [9.021, 4.251, 10.012], [0.391, 7.697, 12.426], [1.67, 0.915, 8.37], [10.326, 1.927, 5.883], [8.086, 10.448, 7.999], [2.044, 4.162, 9.908], [6.398, 6.687, 11.312], [4.869, 0.404, 13.966], [10.221, 3.585, 18.134], [1.334, 4.63, 23.956], [1.285, 10.139, 18.596], [8.339, 6.075, 22.426], [10.408, 1.046, 18.209], [7.414, 6.521, 15.415], [10.09, 7.416, 19.789], [1.445, 3.476, 19.998], [1.339, 0.953, 20.31], [6.582, 2.239, 21.95], [10.212, 2.315, 19.817], [1.327, 2.186, 23.893], [4.872, 3.546, 19.887], [3.082, 3.482, 23.532], [1.236, 6.18, 20.074], [6.584, 3.489, 23.536], [3.134, 6.106, 18.286], [4.837, 9.88, 23.952], [3.134, 2.346, 19.784], [10.08, 7.482, 21.935], [3.03, 7.525, 19.726], [8.392, 1.173, 20.251], [4.577, 8.835, 19.814], [3.044, 6.58, 13.986], [5.06, 0.029, 18.723], [6.587, 10.209, 22.139], [8.34, 9.887, 23.95], [6.79, 2.706, 19.908], [3.087, 4.953, 22.14], [8.646, 3.721, 19.962], [6.356, 7.597, 19.788], [10.083, 10.208, 22.129], [4.864, 1.104, 20.377], [3.082, 2.232, 21.944], [2.998, 7.21, 12.129], [4.837, 0.823, 22.43], [10.087, 8.736, 23.518], [1.334, 0.82, 22.418], [10.075, 2.236, 21.938], [5.903, 6.762, 18.023], [1.366, 8.711, 20.019], [8.217, 6.808, 20.274], [8.335, 2.194, 23.902], [4.837, 6.071, 22.429], [8.044, 9.051, 16.071], [3.088, 8.734, 23.522], [6.597, 7.487, 21.944], [3.09, 7.48, 21.94], [3.089, 10.205, 22.132], [4.831, 4.632, 23.96], [6.729, 9.232, 18.61], [4.808, 6.278, 20.294], [1.336, 7.439, 23.888], [3.104, 0.706, 18.469], [1.512, 4.762, 18.334], [6.676, 6.434, 13.297], [8.346, 7.443, 23.901], [6.586, 4.96, 22.147], [6.49, 1.504, 18.354], [8.334, 0.827, 22.424], [1.336, 6.066, 22.422], [4.847, 4.918, 18.341], [4.83, 2.189, 23.906], [1.198, 4.876, 16.381], [4.842, 7.44, 23.899], [8.336, 4.637, 23.957], [10.085, 4.954, 22.136], [9.592, 6.116, 18.151], [6.592, 8.737, 23.528], [10.082, 3.483, 23.528], [1.338, 9.88, 23.943], [2.7, 8.596, 17.756], [0.822, 9.571, 16.433], [5.331, 4.572, 16.38], [6.888, 4.777, 15.66], [9.617, 7.519, 16.109], [1.719, 7.323, 15.391], [3.314, 9.214, 15.238], [6.767, 4.568, 13.894], [5.128, 10.483, 16.642], [8.681, 4.529, 18.236], [5.903, 8.173, 16.262], [9.557, 5.328, 12.351], [1.759, 8.136, 11.392], [1.444, 3.331, 14.964], [2.676, 4.751, 13.81], [6.885, 4.408, 18.605], [8.365, 0.169, 17.696], [3.13, 3.567, 18.079], [9.835, 8.832, 18.437], [2.78, 1.606, 15.506], [8.336, 4.145, 16.435], [3.94, 0.39, 15.426]]}, "structure_after_r2SCAN": {"cell_angstrom": [10.5, 10.5, 29.0], "elements": "Si O Si O O O O O O Si O O O O Si Si O Si O Si O O O O Si O Si Si O O Si O O Si Si Si O O O Si O Si O O O Si Si Si Si O O O O O O O O O O O Si Si O O Si O O Si O O O O O O O Hf Hf O O Hf O O O Hf O O Hf O Hf O O Hf O Hf O O Hf Hf O O Hf O O Hf O O O O Hf Hf Hf O O O O O Hf O Hf O O O O O O O O Hf Hf O O O Hf Hf Hf O O O O O O Hf Hf O O O O Ge La O O O O Ge La O Ge La O O La O O O O Ge", "tags": "0001010000110101000111100111100111110110010100100001100100011101111000111121211111212121212121111122121121212222111221222221121112212212122212221111111111111111111111", "positions_angstrom": [[9.522, 5.212, 6.262], [1.116, 10.161, 7.472], [8.882, 2.516, 6.255], [1.888, 9.941, 11.579], [2.77, 6.05, 5.43], [8.252, 2.989, 12.2], [8.828, 3.955, 5.478], [6.67, 3.954, 8.828], [2.35, 8.626, 5.547], [1.227, 9.735, 5.883], [4.78, 7.187, 14.284], [8.335, 7.416, 13.133], [7.623, 1.512, 5.988], [4.716, 8.252, 9.958], [9.323, 7.994, 6.202], [3.348, 4.445, 9.0], [2.025, 3.406, 5.167], [4.542, 7.228, 8.713], [2.175, 1.933, 7.218], [2.952, 0.487, 10.936], [8.34, 1.009, 10.454], [0.764, 1.821, 9.376], [2.503, 1.987, 11.34], [5.944, 7.46, 7.894], [6.15, 8.318, 6.514], [4.437, 0.29, 11.52], [9.441, 6.942, 12.055], [10.156, 7.983, 9.309], [2.883, 0.344, 9.309], [8.635, 5.38, 7.63], [1.447, 2.0, 5.76], [7.184, 9.118, 10.129], [6.13, 2.329, 10.73], [5.497, 10.406, 12.672], [9.36, 3.963, 11.539], [1.389, 2.824, 10.525], [1.71, 0.561, 5.04], [4.22, 3.118, 9.233], [5.868, 8.854, 12.36], [3.375, 7.465, 5.998], [9.518, 6.581, 5.419], [7.414, 1.793, 11.525], [7.717, 8.217, 6.094], [4.208, 5.772, 9.352], [3.365, 7.484, 7.623], [2.111, 4.739, 6.143], [1.82, 8.822, 16.34], [8.258, 4.146, 8.605], [6.875, 0.624, 7.154], [3.033, 4.495, 7.439], [9.944, 7.774, 7.708], [6.853, 0.779, 12.629], [0.27, 3.202, 11.6], [5.924, 9.937, 6.606], [8.842, 2.826, 7.853], [9.775, 9.513, 9.689], [4.935, 7.755, 5.543], [0.576, 4.932, 6.642], [10.242, 9.147, 5.513], [1.227, 7.79, 9.708], [8.306, 10.156, 9.584], [5.751, 2.701, 9.22], [5.98, 1.523, 8.146], [9.297, 7.111, 10.413], [6.073, 8.184, 10.872], [8.994, 4.283, 10.011], [0.334, 7.718, 12.45], [1.67, 0.915, 8.37], [10.326, 1.927, 5.883], [8.086, 10.448, 7.999], [2.006, 4.192, 9.882], [6.395, 6.671, 11.325], [4.987, 0.019, 14.167], [9.534, 3.698, 18.272], [0.652, 4.805, 24.052], [0.668, 10.309, 18.634], [7.657, 6.25, 22.522], [9.746, 1.153, 18.307], [7.044, 6.555, 15.543], [9.426, 7.606, 19.896], [0.764, 3.64, 20.107], [0.693, 1.111, 20.39], [5.9, 2.414, 22.046], [9.518, 2.427, 19.92], [0.645, 2.361, 23.989], [4.115, 3.721, 19.91], [2.4, 3.657, 23.628], [0.545, 6.373, 20.23], [5.902, 3.664, 23.632], [2.42, 6.265, 18.449], [4.155, 10.055, 24.048], [2.428, 2.512, 19.862], [9.398, 7.657, 22.031], [2.436, 7.71, 19.852], [7.721, 1.304, 20.344], [3.985, 9.012, 20.032], [2.818, 7.044, 14.005], [4.366, 0.133, 18.812], [5.905, 10.384, 22.235], [7.658, 10.062, 24.046], [6.048, 2.846, 20.005], [2.405, 5.128, 22.236], [7.93, 3.828, 20.071], [5.714, 7.765, 19.892], [9.401, 10.383, 22.225], [4.169, 1.274, 20.45], [2.4, 2.407, 22.04], [2.971, 7.424, 12.066], [4.155, 0.998, 22.526], [9.405, 8.91, 23.614], [0.652, 0.995, 22.514], [9.393, 2.411, 22.034], [5.232, 6.94, 18.118], [0.781, 8.879, 20.03], [7.56, 6.994, 20.378], [7.653, 2.369, 23.998], [4.155, 6.246, 22.525], [7.662, 9.13, 16.152], [2.406, 8.909, 23.618], [5.915, 7.662, 22.04], [2.408, 7.655, 22.036], [2.407, 10.38, 22.228], [4.149, 4.807, 24.056], [6.112, 9.376, 18.718], [4.161, 6.434, 20.381], [0.654, 7.614, 23.984], [2.451, 0.936, 18.49], [0.697, 5.005, 18.528], [6.468, 6.544, 13.36], [7.664, 7.618, 23.997], [5.904, 5.134, 22.243], [5.801, 1.639, 18.474], [7.652, 1.002, 22.52], [0.654, 6.241, 22.518], [4.176, 5.149, 18.44], [4.148, 2.364, 24.002], [0.386, 5.285, 16.592], [4.16, 7.614, 23.995], [7.654, 4.812, 24.053], [9.403, 5.128, 22.232], [8.963, 6.206, 18.348], [5.91, 8.912, 23.624], [9.4, 3.658, 23.624], [0.656, 10.055, 24.039], [2.473, 8.83, 17.844], [0.479, 9.68, 16.557], [4.664, 4.783, 16.426], [6.287, 4.895, 15.75], [9.297, 7.533, 16.228], [1.442, 7.468, 15.531], [2.929, 9.336, 15.227], [6.297, 4.678, 13.98], [4.701, 10.596, 16.748], [7.978, 4.632, 18.379], [5.56, 8.32, 16.326], [9.514, 5.336, 12.35], [1.642, 8.229, 11.353], [1.889, 3.8, 15.604], [2.514, 5.218, 13.986], [6.167, 4.603, 18.771], [7.699, 0.316, 17.756], [2.329, 3.763, 18.016], [9.279, 8.954, 18.465], [2.79, 1.758, 15.134], [7.574, 4.137, 16.647], [3.762, 0.424, 15.33]]}, "run_times": ["melt and quench of 2 cells with the learned potential PET-MAD, 64 runs (166 atoms): 2,904 to 7,029 s each on 4 vCPUs (AMD EPYC, Intel Xeon).", "r²SCAN relaxation, 128 runs (166 atoms): 100 to 1,535 s each on 16 vCPUs (AMD EPYC, Intel Xeon).", "HSE06 single point, 4 runs (166 atoms): 404 to 807 s each on 16 vCPUs (AMD EPYC, Intel Xeon)."]}